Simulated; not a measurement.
{"formula": "K2NaNiF6", "space_group": "I4/mmm", "property": "surface energy and band edges", "of": {"face": "(1 0 1)", "termination": "half a plane of Na, with K at 1.18 Å beneath it as cut"}, "method": {"name": "r²SCAN+U (U = 2.4 eV on Ni) on a slab", "program": "dft", "known_error": "Magnets with a gap are untested, and on ten faces of other crystals ionisation energies were on average 0.8 eV too low in r²SCAN and 0.4 eV off in HSE06, and up to 1.7 and 1.1 too low. No slab in those tests had a U."}, "notes": ["The slab was started in the crystal's magnetic order, and no other was tried at the face.", "The moments are sizes, for each element's outermost atoms, however deep those lie. Each is within a sphere whose radius is about 0.4 of its atom's shortest bond, so a change in that bond at the face changes the value by that alone.", "The cut leaves half of one plane on each side, and a face that ends in a whole plane can have very different values.", "The cut breaks 20.8 K–F (2.87 to 2.92 Å) and 10.4 Na–F (2.21 Å) bonds per nm², for the two new faces together.", "The slab is bare and stoichiometric. A learned potential (PET-OMat) chose its cut and starting positions, from which r²SCAN+U relaxed it, with its middle held. A reconstruction may have been missed.", "The remaining notes are on the crystal's structure and ground state.", "In our tests on five chlorides and bromides, the gap in r²SCAN with a U was up to 1.5 eV too narrow. We have tested no fluoride, whose gap may be several eV too narrow.", "r²SCAN+U can choose the wrong magnetic order, or give one to a crystal that really has none.", "With a U, an order of the d orbitals can distort a crystal far more than it really does."], "caution": "Some of these results are doubtful; see the notes after them.", "values": {"surface_energy_J_per_m2": 0.49, "ionisation_energy_eV": 5.38, "electron_affinity_eV": 4.39, "tensile_surface_stress_averaged_over_directions_N_per_m": 0.0, "outer_atoms_move_out_from_slab_middle_A": {"Na": -0.1}, "moment_within_spheres_of_topmost_atoms_μB": {"Ni": 0.92}, "their_moment_within_spheres_in_the_crystal_μB": {"Ni": 0.89}}, "structure": {"cell": {"a": 5.828, "c": 7.991}, "sites": [["K", "4d", 0, 0.5, 0.25], ["Na", "2a", 0, 0, 0], ["Ni", "2b", 0, 0, 0.5], ["F", "4e", 0, 0, 0.2771], ["F", "8h", 0.2675, 0.2675, 0]], "relaxed_in": "r²SCAN+U (U = 2.4 eV on Ni)", "starting_structure": "a calculated one from the Materials Project", "slab": {"atoms": 100, "thickness_A": 23.5, "surface_cell": {"a": 5.74, "b": 10.04, "gamma": 89.0}}}, "ground_state": {"method": "r²SCAN+U", "program": "dft", "energy_above_hull_meV_per_atom": 0, "magnetic_order": "ferromagnetic", "kind_of_order_is_decided_in_this_method": false}, "notes_on_the_results": {"notes": ["A calculation of the band edges in HSE06 failed.", "In the slab's middle, the orbitals that have a U started from the crystal's own filling. Near its faces they went on from a thinner slab's, which had started from that too. The free atoms were slightly shaken. Some or all of the outer Ni ions ended in another filling than the crystal's. The outer ions' other fillings weren't searched, and one may lie lower.", "The remaining notes are on the crystal's structure and ground state.", "The crystal's relaxation began in space group Fm-3m with 10 atoms in the primitive cell, and didn't keep that symmetry.", "The magnetic order is undecided, since the lowest states are too close to rank with confidence.", "The gap depends on the order: in r²SCAN+U and on the same k-points, another state, with opposed spins and no net moment, has a gap that is 0.23 eV wider."]}, "run_times": {"this_property": ["The learned potential PET-OMat, first guess at the structure, which DFT may not use (10 atoms): 9 s on 4 vCPUs (Intel Xeon).", "The learned potential PET-OMat, screening and relaxations of candidate slabs, 3 runs (at most 96 atoms): from 2.4 min (1 face) to 4.6 min (12 faces) on 16 vCPUs, summing to 10 min.", "r²SCAN+U single point, 14 runs (spin-polarised): from 17 s (30 atoms, 9 k-points, cell with vacuum) to 3.6 min (100 atoms, 15 k-points, cell with vacuum) on 16 vCPUs, summing to 16 min.", "r²SCAN+U single point, 2 runs (10 atoms, spin-polarised): 15 s (240 k-points) and 20 s (225 k-points) on 4 vCPUs (AMD EPYC).", "r²SCAN+U relaxation in a fixed cell, 11 runs (spin-polarised): from 29 s (10 atoms, 240 k-points, 5 steps) to 6.8 min (100 atoms, 12 k-points, cell with vacuum, 7 steps) on 16 vCPUs, summing to 29 min.", "r²SCAN+U single point with band energies, 4 runs (spin-polarised, cell with vacuum): from 2.5 min (50 atoms, 25 k-points, bands at 38 k-points) to 6.5 min (100 atoms, 15 k-points, bands at 22 k-points) on 16 vCPUs (AMD EPYC), summing to 16 min.", "r²SCAN+U single point with band energies, 2 runs (10 atoms, bands at 1 k-point, spin-polarised): 8 s (75 k-points) and 10 s (5×5×5 k-mesh) on 4 vCPUs (AMD EPYC).", "HSE06 single point with band energies (10 atoms, 75 k-points, bands at 1 k-point, spin-polarised): 16 s on 16 vCPUs (AMD EPYC).", "HSE06 single point, 3 runs (9 k-points, spin-polarised, cell with vacuum): from 23 min (30 atoms) to 70 min (40 atoms) on 16 vCPUs (AMD EPYC), summing to 2.2 h.", "HSE06 single point, unfinished (60 atoms, 6 k-points, spin-polarised, cell with vacuum): 5.0 h on 16 vCPUs (AMD EPYC).", "Together these used 135 vCPU-hours.", "These runs were for 4 cuts of its faces together."]}}